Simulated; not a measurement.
{"formula": "Ba2ZnSb2", "space_group": "Ibam", "property": "a calculation that gave no result", "of": {"calculation": "a search for hops in a learned potential", "settings": {"ion": "Sb", "by": "interstitial"}}, "method": {"name": "a search for hops in a learned potential, for the crystal as relaxed in r²SCAN+rVV10", "program": "UPET 0.3.1, and the DFT code"}, "notes": ["The remaining notes are on the crystal's structure and ground state.", "Without spin–orbit coupling, a narrow gap in r²SCAN+rVV10 of a compound of Sb, Te, Hg or Tl can be too wide as well as too narrow.", "With spin–orbit coupling a gap in r²SCAN+rVV10 is usually too narrow, so it needn't be nearer the real one than the gap without."], "structure": {"cell": {"a": 7.197, "b": 14.161, "c": 6.966}, "sites": [["Ba", "8j", 0.2038, 0.3632, 0], ["Zn", "4a", 0, 0, 0.25], ["Sb", "8j", 0.2054, 0.1104, 0]], "relaxed_in": "r²SCAN+rVV10", "starting_structure": "a measured one from the Crystallography Open Database"}, "ground_state": {"method": "r²SCAN+rVV10", "program": "dft", "energy_above_hull_meV_per_atom": 0, "magnetic_order": "none"}, "notes_on_the_results": {"notes": ["No barrier is given for interstitial Sb, since the learned potential PET-MAD lets the extra Sb bond to another, as a neutral atom would and an ion wouldn't, so it may have missed the ion's own hops. So DFT had no sound path to calculate. The search ran in the learned potential PET-MAD, in a supercell of 80 atoms that repeats every 14.4 Å, with the crystal's lattice held. The interstitial and its saddles were then relaxed again in a cell of 320 atoms (24.5 Å), whose energies are given. The potential has no notion of charge. The interstitial can rest in several forms. Form A is at (0.50, 0.31, 0.25), with 2 Sb at 2.85 Å and 1 Zn at 2.85 Å. Form B, which is 0.21 eV higher, is at (0.38, 0.00, 0.25), with 1 Zn at 2.84 Å, 2 Sb at 2.88 Å and 4 Ba at 3.22 to 3.50 Å. Form C, which is 0.39 eV higher, is at (0.00, 0.50, 0.16), with 2 Sb at 2.86 Å and 4 Ba at 3.23 to 3.43 Å. Energies are counted from the interstitial's lowest form. The interstitial's lowest hops are one from form B to form C, of 1.08 Å in the ac plane, with its saddle at 0.43 eV; one from form B to form B, of 1.72 Å along a, at 0.44 eV; one from form C to form C, of 2.21 Å along c, at 0.51 eV; one from form A to form B, in which 2 atoms move together, by 2.65 and 2.55 Å, at 0.51 eV; one from form B to form B, of 3.48 Å along c, at 0.53 eV. Of 40 candidate hops, 28 were followed to a saddle, and 18 of those proved to be several hops in a row. The search dropped 7 of the 40 beforehand, for lying over about 5 eV halfway or for sliding to another resting place. As the potential relaxes them, without DFT, the hops that it followed to a saddle cross the crystal along c at 0.51 eV. That figure doesn't count as a value. Every barrier, place, length and energy here, but the perfect crystal's, comes from structures that the learned potential relaxed and DFT didn't. In the supercell the potential has 0.64 eV for the saddle that limits its own easiest path, and on the same structures, with no atom moved, a second potential, PET-OMat, has 0.36 eV."]}, "run_times": {"this_calculation": ["The learned potential PET-MAD, relaxations and nudged elastic bands for an interstitial's hops, then single points of the smaller cell in PET-OMat (81 atoms, at least 28 paths, minima and saddles relaxed again with 321 atoms): 88 min on 16 vCPUs (Intel Xeon)."]}}